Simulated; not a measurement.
{"formula": "Nd2CoPtO6", "space_group": "P2_1/c", "property": "barrier to an ion's migration", "of": {"ion": "Nd", "charge": 3, "mechanism": "vacancy", "path": "the easiest"}, "method": {"name": "r²SCAN+U (U = 2.3 eV on Co) in a supercell, on paths from nudged elastic bands in the learned potential PET-OMat", "program": "Our DFT code, with UPET 0.3.1 and ASE 3.30 for the paths", "known_error": ""}, "notes": ["The barrier is the least energy, above the lowest form of one isolated vacancy, at which the hops that were found join into an endless path. The energy to make the vacancy, its binding to other defects, and zero-point motion are left out.", "The potential's own figures and the size corrections come from structures that the learned potential PET-OMat relaxed and DFT didn't. The potential was trained on PBE, and has no notion of charge.", "Each energy has its own size correction, for the strain between the defect and its periodic copies, which the potential finds in a cell of 320 atoms. By a sum over point charges, the charge's interaction with its copies makes the barrier too high by about 1.9 eV divided by the static permittivity, which wasn't calculated.", "The search follows a limited number of forms and hops, and can miss a lower path.", "Fixed settings of the search for hops, unless a run says otherwise: BFGS relaxes the defect's forms to 0.015 eV/Å or for 150 steps, whichever comes first. Each hop is first relaxed halfway along, in up to 5 of the roomiest ways past the atoms in between. Only hops that may bear on a barrier, and a few more, get a band, by one of those ways. Another way gets one only if its middle lies below that band's top, so a lower way can be missed. A band starts with 5 to 9 images between its ends, and has springs of 1 eV/Å² and the improved tangent. FIRE moves it to 0.3 eV/Å or for 25 steps, and then, with its top image climbing and looser limits for the others, to 0.04 eV/Å or for 80 steps. A band that passes a resting place is split there. A top image that hasn't settled is then moved on its own, by BFGS. A hop is given up if its ends relax to other places, if over 0.12 eV/Å is left on its top image, or if an atom jumps over 2.2 Å between images. In a larger cell BFGS relaxes each form and saddle to 0.01 eV/Å or for 110 steps, with a saddle kept from moving along its unstable mode, or along its band if none is found. It counts as lost there if its fastest atom's distance to one of its 4 nearest neighbours changes by over 0.3 Å. Any band still running 120 minutes into the search is stopped, and so is any relaxation at 180 minutes.", "Fixed settings of the denser bands in PET-OMat: up to 12 hops that still have no saddle, and may decide the easiest path or the barrier that was asked for, get such bands from two starts, and keep the lower. Those have 7 to 35 images between their ends, whatever number the run has set, and springs of 5 eV/Å². FIRE moves them whole for up to 250 steps, and only then do their top images climb, by BFGS. They are given up 220 minutes into the search, and in this potential the search's other two limits on time are 180 minutes longer than usual.", "Fixed settings of DFT's correction of a hop: it takes up to 10 quasi-Newton steps, which start from the potential's force constants and move no atom over 0.2 Å. They end once the next is predicted to change the energy by under 0.02 eV, or 0.06 after the last that is allowed, and that change is added. A saddle whose first forces reach 0.15 eV/Å (rms) is also tested by a step off it, if any step is left.", "The values leave out spin–orbit coupling.", "The remaining notes are on the crystal's structure and ground state.", "Nd is calculated as trivalent, with its 4f electrons held in the core, so their moment and levels are left out. Its PAW file is pslibrary's, regenerated with an added f projector that was set by agreement with VASP.", "VASP's runs for spin–orbit coupling didn't start from the ground state's filling of the orbitals, and with a U they may have ended in others.", "In our tests on oxides, the gap in r²SCAN with a U missed measured ones by 0.5 eV on average, and was about as often too wide as too narrow.", "The ground state's values with spin–orbit coupling are our DFT code's without it, plus the changes that VASP finds in r²SCAN+U, since our DFT code can't add it with our PAW files that hold 4f electrons in the core.", "r²SCAN+U can choose the wrong magnetic order, or give one to a crystal that really has none."], "caution": "Some of these results are doubtful; see the notes after them.", "structure": {"cell": {"a": 5.44, "b": 5.801, "c": 9.505, "beta": 124.87}, "sites": [["Nd", "4e", 0.2695, 0.067, 0.7501], ["Co", "2a", 0, 0, 0], ["Pt", "2d", 0.5, 0, 0.5], ["O", "4e", 0.151, 0.0314, 0.2511], ["O", "4e", 0.2469, 0.6953, 0.0498], ["O", "4e", 0.363, 0.2047, 0.0524]], "relaxed_in": "r²SCAN+U (U = 2.3 eV on Co)", "starting_structure": "a calculated one from the Open Quantum Materials Database"}, "values": {"barrier_eV": 2.83, "path_crosses_the_crystal": "along b", "hops_calculated_in_DFT": [{"between": "two Nd sites", "length_Å": 4.12, "direction": "along ⟨110⟩", "saddle_above_the_lowest_form_eV": 2.83}, {"between": "two Nd sites", "length_Å": 3.98, "saddle_above_the_lowest_form_eV": 2.89}, {"between": "two Nd sites", "length_Å": 3.98, "saddle_above_the_lowest_form_eV": 3.08}], "neighbours_of_the_moving_ion": {"at_the_limiting_saddle": "4 O at 2.24 to 2.37 Å and 2 Co at 2.93 to 3.01 Å", "nearest_other_atom_there": "Pt at 2.93 Å", "nearest_O_there_had_they_not_moved": "1.54 to 2.37 Å", "nearest_O_when_it_is_on_its_lattice_site": "8 at 2.35 to 2.73 Å"}, "size_correction_in_the_barrier_eV": -0.09, "by_the_learned_potential_alone": {"barrier_eV": 2.56, "energies_along_the_limiting_hop_without_size_correction_eV": [0.0, 0.34, 1.61, 2.65, 1.82, 1.15, 0.73, 0.25, 0.0], "limiting_hop_bows_by_Å": 0.4}}, "ground_state": {"method": "r²SCAN+U", "program": "our DFT code", "energy_above_hull_meV_per_atom": 0, "magnetic_order_without_4f_moments": "antiferromagnetic"}, "notes_on_the_results": {"notes": ["Those differ slightly, which adds to the error of any difference between the runs, and can by itself fail a check.", "The supercell has 80 atoms and repeats every 10.9 Å, with the crystal's lattice held. The vacancy is made by removing Nd³⁺, against a uniform background charge, so no polaron goes with it. A real vacancy may take a lower charge than that.", "The supercell's net moment is 0.0 μB with the vacancy at rest, and 0.0 at the saddle. Each was started from one pattern of spins, and other states of the spins or orbitals, which weren't searched, could shift the barrier.", "On the potential's vacancy and saddle, r²SCAN+U found forces of 0.18 eV/Å (rms). Relaxing them in r²SCAN+U moved atoms by up to 0.10 Å. That took 1 step for the vacancy and 1 step for the saddle.", "Of 7 candidate hops, the potential has a finished band for 4. The search dropped 3 of the 7 beforehand, for lying over about 5 eV halfway or for sliding to another resting place. With no correction for the cell's size, it has the limiting hop's top at 2.65 eV. The lowest hop that this calculation left to the potential is one of 3.83 Å along ⟨110⟩, with its top at 3.43 eV.", "By the potential alone, on structures that it relaxed and with its size corrections, joining hops into one network in the bc plane takes 0.20 eV more than its own easiest path.", "Joining hops into one network in all three directions takes 3.08 eV, by a calculation that rests partly on structures which only the potential relaxed.", "To the potential this lattice is squeezed, with a mean pressure of 3.3 GPa, which can shift its own values. PET-OMat learned the oxides and fluorides of Co with a Hubbard U. PET-OMat takes no spins as input, and learned mostly from parallel ones.", "In the supercell the potential has 2.65 eV for the saddle that limits its own easiest path, and on the same structures, with no atom moved, a second potential, MACE-MPA-0, has 2.84 eV."]}, "run_times": {"this_property": ["The learned potential PET-OMat, relaxations and nudged elastic bands for a vacancy's hops, then single points of the smaller cell in MACE-MPA-0 (79 atoms, at least 4 paths, minima and saddles relaxed again with 319 atoms): 3.5 min on 16 vCPUs (Intel Xeon).", "The learned potential PET-OMat, finite-difference Hessian to precondition DFT's steps, 4 runs (79 atoms): 48 to 80 s each on 4 vCPUs (AMD EPYC), summing to 4.1 min.", "Our DFT code, r²SCAN+U single point, 11 runs (79 atoms, 1 k-point, spin-polarised, charged cell): 2.2 to 7.8 min each on 4 vCPUs (Intel Xeon), summing to 45 min.", "Our DFT code, r²SCAN+U single point, with its SCF unconverged, 2 runs (79 atoms, 1 k-point, spin-polarised, charged cell): 22 to 23 min each on 4 vCPUs (Intel Xeon).", "Our DFT code, r²SCAN+U single point, 2 runs (79 atoms, 1 k-point, spin-polarised, charged cell): 4.9 to 6.8 min each on 16 vCPUs.", "Together these used 10 vCPU-hours."]}}